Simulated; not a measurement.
{"formula": "Li4TaNb3O12", "space_group": "R3", "property": "point defect", "of": {"defect": "W on Ta's site"}, "method": {"name": "DD-RSH-CAM supercell at one k-point, with the atoms relaxed from where r²SCAN left them after a search in PBEsol, and corrected for its size, with r²SCAN's changes of energy in a larger supercell of 220 atoms", "program": "VASP 6.6.1, with our DFT code for the band gap and the permittivities, and pydefect 0.10.1 for the correction", "known_error": "Seventeen donors' levels were 0.19 eV from measured ones on average, but the six deeper than 0.1 eV were 0.4 off and the worst 1.7; those tests had no larger supercell and no relaxation in the hybrid."}, "notes": ["Charges from +1 to −3 were calculated, in a supercell of 80 atoms whose images lie 10.3 Å apart. There, at one mean-value k-point, away from Γ, VASP relaxed 20 defect structures with PBEsol, and then, with r²SCAN, the best at each charge that the defect held. A relaxation stops, often at its first step in the second functional, once it is predicted to gain under 4 meV more in the first or 8 meV in the second, and that gain is counted. One that runs out of steps may have up to 50 meV left. The size correction (after Kumagai and Oba) uses a static permittivity of 26 to 41 by axis.", "VASP then relaxed the perfect cell and four of the defect's structures in DD-RSH-CAM, on the same lattice. The perfect cell's atoms moved by up to 0.04 Å, which gained 0.42 eV, and the defect's structures were given the same moves beforehand. The valence-band top is the perfect cell's highest level, moved by r²SCAN's step from its k-point to the true top. The gap of 6.24 eV is DD-RSH-CAM's by our DFT code on r²SCAN's structure, plus the 0.14 eV by which relaxing widened it at the cell's k-point. These values leave out spin–orbit coupling, which narrows the ground state's gap by 0.05 eV. DD-RSH-CAM's share of exact exchange falls from 100% at short range to 21% at long range, which is the inverse of the crystal's electronic permittivity, and is half way between at 0.3 Å. Where a band edge is made of d levels whose shell isn't full, DD-RSH-CAM's gap can be far too wide: by 1 to 3 eV in the monoxides from MnO to NiO (Liu et al., 2020, J. Phys.: Condens. Matter 32, 015502). In our tests it is 0.7 eV too wide in TiO₂, whose shell is empty, and in LiCoO₂, whose cobalt has no moment, it is 6.5 eV where HSE06 gives 4.2.", "Where W has a partly filled d or f shell, its levels are less sure, since its starting structures and spins are r²SCAN's, and a hybrid too can misplace such a shell.", "Each charge's spin was chosen in PBEsol, at a k-point that splits degenerate levels, so a higher one may be the true one. Only the nearest neighbours are listed, so longer bonds may be left out.", "The remaining notes are on the crystal's structure and ground state.", "In a wide-gap oxide of Ti, V, Nb, Ta, Mo or W, the gap in r²SCAN is typically 0 to 15% below the measured edge of absorption, by our tests."], "caution": "Some of these results are doubtful; see the notes after them.", "values": {"host_band_gap_eV": 6.24, "stable_charges": [1, 0, -1, -2], "transition_levels": [{"charges": "+1/0", "above_valence_band_eV": 4.68, "below_conduction_band_eV": 1.56}, {"charges": "0/-1", "above_valence_band_eV": 4.86, "below_conduction_band_eV": 1.39}, {"charges": "-1/-2", "above_valence_band_eV": 5.26, "below_conduction_band_eV": 0.98}], "capture_of_a_carrier": {"charge_before": 0, "captures": "hole", "zero_phonon_line_eV": 4.68, "relaxation_energy_eV": 1.17, "mean_phonon_energy_meV": 91, "huang_rhys_factor": 12.9, "classical_barrier_to_nonradiative_capture_eV": 2.64, "emission_peak_if_radiative_eV": 3.51, "emission_width_at_300_K_eV": 0.79}}, "structure": {"cell": {"a": 5.137, "c": 27.725}, "sites": [["Li", "3a", 0, 0, 0], ["Li", "3a", 0, 0, 0.248], ["Li", "3a", 0, 0, 0.4984], ["Li", "3a", 0, 0, 0.7486], ["Ta", "3a", 0, 0, 0.3573], ["Nb", "3a", 0, 0, 0.1076], ["Nb", "3a", 0, 0, 0.6077], ["Nb", "3a", 0, 0, 0.8577], ["O", "9b", 0.0099, 0.3783, 0.4732], ["O", "9b", 0.0105, 0.6318, 0.723], ["O", "9b", 0.0101, 0.6316, 0.2232], ["O", "9b", 0.0108, 0.3799, 0.9732]], "relaxed_in": "r²SCAN", "starting_structure": "an ordered model of a disordered alloy, made by putting other elements into a structure from the Materials Project or the Crystallography Open Database and relaxing it with the learned potential PET-OMat"}, "ground_state": {"method": "r²SCAN", "program": "our DFT code", "energy_above_hull_meV_per_atom": 1, "magnetic_order": "none"}, "notes_on_the_results": {"notes": ["With r²SCAN, VASP also relaxed the states that are stable or nearly so in a larger supercell, of 220 atoms whose images lie 13.6 Å apart, and corrected them likewise. That changed their energies by +0.01 eV at +1, +0.04 eV at 0, +0.03 eV at −1 and +0.13 eV at −2. DD-RSH-CAM wasn't run in that cell, and its energies at those charges are given the same changes.", "As the Fermi level rises through the gap, the defect's charge goes from +1 to 0, then −1, then −2. (+1/0) lies 4.68 eV above the valence-band top and 1.56 eV below the conduction-band bottom. (0/−1) lies 4.86 eV above the valence-band top and 1.39 eV below the conduction-band bottom. (−1/−2) lies 5.26 eV above the valence-band top and 0.98 eV below the conduction-band bottom.", "Counting from the valence-band top, the study from r²SCAN's energies, in HSE06's gap of 5.0 eV, has (+1/0) at 4.20 eV; (0/−1) at 4.29 eV. That puts (+1/0) 0.83 eV and (0/−1) 0.75 eV below HSE06's conduction-band bottom. Not all of that study's levels are settled.", "At a charge of +1, it has 6 O at 1.79 to 2.06 Å, where Ta had 6 O at 1.88 to 2.11 Å. At a charge of 0, with one unpaired electron and 76% of the atoms' spin on one W, it has 6 O at 1.80 to 2.06 Å, where Ta had 6 O at 1.88 to 2.11 Å. At a charge of −1, with two unpaired electrons and 80% of the atoms' spin on one W, it has 6 O at 1.93 to 2.05 Å, where Ta had 6 O at 1.88 to 2.11 Å. At a charge of −2, with one unpaired electron and 88% of the atoms' spin on one W and one Nb, it has 6 O at 1.94 to 2.05 Å, where Ta had 6 O at 1.88 to 2.11 Å.", "The defect's own relaxation in DD-RSH-CAM gained 0.01 eV at +1, 0.22 eV at 0, 0.33 eV at −1 and 0.46 eV at −2.", "At a charge of 0 the defect can capture a hole from the valence-band top, which frees 4.68 eV. The atoms then move, by 2.0 amu^½ Å in mass-weighted distance, and give 1.17 eV to phonons, so the emission peaks at 3.51 eV. Of that relaxation, 0.40 eV is the correction for the cell's size, mostly for the ions' polarisation beyond it. The motion and its forces are only those within the cell. By the forces that set off that motion, the phonons' mean energy is 91 meV, and so the Huang–Rhys factor is 13. That makes the band 0.77 eV wide at half its height in the cold, and 0.79 eV at 300 K. The two states' parabolas cross 2.6 eV up, which is the classical barrier to capture without light. Any error in DD-RSH-CAM's gap passes into these energies. Stiff modes rule the phonons' mean energy, so the Huang–Rhys factor is a lower bound. This hybrid's light wasn't checked against measurement.", "The charge 0 is stable by only 0.09 eV, which is within this method's error, so it may not be stable at all. The study in r²SCAN doesn't count a charge of −2, since a carrier is too loosely held there. By that study one electron traps itself in the perfect crystal, and gains 0.44 eV. So the last electron may belong or pass to the host, and that charge may not be stable."]}, "run_times": {"this_property": ["Our DFT code, r²SCAN DFPT permittivity and Born charges with their ground state (20 atoms, 49 k-points, further k-points of its own for the field's response): 18 s on 16 vCPUs (AMD EPYC).", "Our DFT code, RPA@r²SCAN dielectric matrix at one q-point with its ground state (20 atoms, 4 k-points, 881 empty bands, 150 eV screening cutoff): 16 s on 16 vCPUs (AMD EPYC).", "Our DFT code, DD-RSH-CAM single point (20 atoms, 32 k-points): 39 s on 16 vCPUs (AMD EPYC).", "Our DFT code, DD-RSH-CAM's screened stand-in single point with band energies (20 atoms, 32 k-points, bands at 6 k-points): 2.0 min on 16 vCPUs (AMD EPYC).", "Our DFT code, r²SCAN single point (20 atoms, 49 k-points): 5 s on 4 vCPUs (AMD EPYC 9R45).", "Our DFT code, HSE06 single point with band energies (20 atoms, 32 k-points, bands at 6 k-points): 65 s on 16 vCPUs (AMD EPYC).", "Our DFT code, r²SCAN single point with band energies (20 atoms, 108 k-points, bands at 4 k-points): 17 s on 4 vCPUs (AMD EPYC).", "Our DFT code, r²SCAN DFPT Γ-point phonons, permittivity and Born charges with their ground state (20 atoms, 49 k-points, further k-points of its own for the field's response): 37 s on 16 vCPUs (AMD EPYC).", "pydefect, finite-size charge corrections, 29 runs: 2 to 3 s each on 4 vCPUs, summing to 64 s.", "Its runs, timed or not, include those on the perfect crystal, and the semilocal search for the defect's structures."]}}